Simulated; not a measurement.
{"formula": "SrMn(SO4)2", "space_group": "R-3", "property": "phonon spectrum", "method": {"name": "harmonic phonons by finite displacements in r²SCAN+U", "program": "The DFT code for the forces and phonopy 4.13 for the interpolation, with our own scripts for the force constants and sums", "known_error": "In our tests of r²SCAN on magnetic insulators, mostly with a U, the highest optical frequency at Γ, without any longitudinal shift, was typically 1% from the measured one and at worst 35% (17 crystals), and the entropy, which lacks the spins' part, up to 22% too low (4)."}, "notes": ["The force constants are from frozen waves at 4 distinct wavevectors, on a superlattice that is at least 9 Å across.", "The LO–TO splitting is from Born charges and ε∞ found by perturbation theory with PBEsol+U, on the crystal as relaxed in PBEsol+U, with a U of 3.9 eV on Mn, so the longitudinal modes and the highest frequency are less sure than the rest.", "The optical frequencies at Γ are without the shift of the longitudinal modes.", "On a superlattice under 10 Å across the displacements may be off by 5% or more, since it has few of the long waves on which they rest.", "The sums over the modes are given whether or not the crystal survives to each temperature, and leave out anharmonicity, thermal expansion and the spins' part.", "An instability between the calculated wavevectors could be missed, as could a weak one to a uniform strain.", "The Debye temperature is that of a Debye spectrum with the same mean frequency, and can lie far from the usual one, which rests on the sound waves.", "The dispersion's lines are in the reciprocal axes of the conventional cell, and run from Γ up to the wave that doubles the primitive cell. A point with * is interpolated, which is least sure for the lowest branches, and can make a real mode imaginary. At ζ = 0 the longitudinal modes have their shift for that direction. On a superlattice under 10 Å across, a low mode with * can be off by half or more, as one was in our test of HfVGe.", "Wavevectors q are in the reciprocal axes of the conventional cell.", "The remaining notes are on the crystal's structure and ground state.", "In our tests on oxides of divalent Mn or Ni, the gap in r²SCAN with a U was mostly too narrow, by up to 1.8 eV.", "r²SCAN+U can choose the wrong magnetic order, or give one to a crystal that really has none."], "caution": "The crystal's structure or ground state is in some doubt; see the notes after the results.", "values": {"has_imaginary_modes": false, "highest_frequency_cm-1": 1197, "optical_frequencies_at_gamma_cm-1": [94, 94, 111, 111, 121, 133, 133, 178, 191, 196, 196, 202, 202, 276, 286, 448, 448, 466, 466, 592, 607, 624, 624, 626, 626, 989, 992, 1099, 1099, 1101, 1101, 1103, 1173], "highest_longitudinal_frequency_at_gamma_cm-1": 1193, "frequencies_at_zone_boundary_cm-1": {"q = (0, 1/2, 1)": [65, 82, 86, 103, 106, 123, 124, 142, 155, 156, 170, 174, 195, 197, 211, 227, 230, 265, 451, 452, 465, 471, 595, 598, 624, 628, 631, 635, 987, 989, 1101, 1110, 1111, 1123, 1154, 1197], "q = (0, 0, 3/2)": [67, 67, 69, 69, 93, 108, 123, 123, 144, 144, 155, 155, 192, 202, 218, 218, 276, 319, 453, 453, 462, 462, 611, 611, 621, 621, 628, 628, 990, 991, 1100, 1100, 1101, 1101, 1173, 1190], "q = (1/2, 0, 1/2)": [81, 84, 93, 111, 116, 125, 132, 147, 156, 162, 169, 170, 180, 191, 212, 217, 227, 265, 454, 456, 461, 466, 596, 598, 626, 626, 628, 639, 988, 988, 1108, 1110, 1121, 1127, 1150, 1187]}, "dispersion_cm-1": {"(ζ, 0, 0)": {"ζ = 0": [0, 0, 0, 94, 95, 111, 121, 130, 133, 133, 178, 191, 196, 201, 201, 267, 276, 286, 448, 448, 466, 466, 592, 607, 624, 626, 626, 640, 989, 992, 1099, 1101, 1101, 1103, 1173, 1193], "ζ = 3/4*": [54, 63, 88, 101, 118, 122, 127, 133, 149, 159, 164, 178, 183, 188, 215, 223, 261, 270, 451, 457, 461, 467, 589, 605, 623, 626, 628, 643, 987, 990, 1101, 1104, 1114, 1125, 1154, 1190], "ζ = 3/2": [65, 82, 86, 103, 106, 123, 124, 142, 155, 156, 170, 174, 195, 197, 211, 227, 230, 265, 451, 452, 465, 471, 595, 598, 624, 628, 631, 635, 987, 989, 1101, 1110, 1111, 1123, 1154, 1197]}, "(ζ, ζ, 0)": {"ζ = 0": [0, 0, 0, 94, 95, 111, 121, 130, 133, 133, 178, 191, 196, 201, 201, 267, 276, 286, 448, 448, 466, 466, 592, 607, 624, 626, 626, 640, 989, 992, 1099, 1101, 1101, 1103, 1173, 1193], "ζ = 1/3*": [75, 90, 92, 107, 114, 124, 127, 141, 154, 159, 174, 178, 179, 197, 204, 217, 244, 248, 451, 457, 462, 468, 597, 597, 625, 626, 630, 637, 989, 989, 1103, 1109, 1129, 1141, 1145, 1177], "ζ = 1/2": [65, 82, 86, 103, 106, 123, 124, 142, 155, 156, 170, 174, 195, 197, 211, 227, 230, 265, 451, 452, 465, 471, 595, 598, 624, 628, 631, 635, 987, 989, 1101, 1110, 1111, 1123, 1154, 1197]}, "(0, 0, ζ)": {"ζ = 0": [0, 0, 0, 94, 94, 111, 111, 133, 133, 153, 191, 196, 196, 197, 201, 201, 276, 319, 448, 448, 466, 466, 607, 612, 624, 624, 626, 626, 990, 992, 1099, 1099, 1101, 1101, 1173, 1184], "ζ = 3/4*": [37, 37, 51, 88, 88, 115, 115, 137, 137, 138, 175, 175, 191, 200, 213, 213, 276, 319, 450, 450, 464, 464, 609, 612, 622, 622, 628, 628, 990, 991, 1099, 1099, 1101, 1101, 1173, 1187], "ζ = 3/2": [67, 67, 69, 69, 93, 108, 123, 123, 144, 144, 155, 155, 192, 202, 218, 218, 276, 319, 453, 453, 462, 462, 611, 611, 621, 621, 628, 628, 990, 991, 1100, 1100, 1101, 1101, 1173, 1190]}}, "density_of_states": {"bin_width_cm-1": 100, "percent_of_modes": [10, 28, 11, 0, 11, 4, 13, 0, 0, 6, 2, 15]}, "mean_frequency_cm-1": 476, "mean_frequency_by_element_cm-1": {"Sr": 101, "Mn": 178, "S": 687, "O": 507}, "debye_temperature_of_the_mean_frequency_K": 913, "widest_gap_cm-1": 343, "branch_groups": [{"branches": 18, "range_cm-1": [0, 319], "kinetic_energy_percent": {"O": 56, "Sr": 17, "Mn": 16, "S": 11}}, {"branches": 4, "range_cm-1": [448, 471], "kinetic_energy_percent": {"O": 99}}, {"branches": 2, "range_cm-1": [588, 612], "kinetic_energy_percent": {"O": 79, "S": 21}}, {"branches": 4, "range_cm-1": [619, 643], "kinetic_energy_percent": {"O": 78, "S": 21}}, {"branches": 2, "range_cm-1": [986, 992], "kinetic_energy_percent": {"O": 100}}, {"branches": 6, "range_cm-1": [1094, 1197], "kinetic_energy_percent": {"O": 56, "S": 44}}], "zero_point_energy_meV_per_atom": 88.5, "vibrational_free_energy_meV_per_atom": {"50 K": 88, "100 K": 86, "200 K": 76, "298 K": 59, "600 K": -24, "1000 K": -186}, "vibrational_entropy_J_per_K_mol_atoms": {"50 K": 1.6, "100 K": 5.9, "200 K": 13.5, "298 K": 19.4, "600 K": 32.9, "1000 K": 44.4}, "isochoric_heat_capacity_J_per_K_mol_atoms": {"50 K": 3.7, "100 K": 8.5, "200 K": 13.5, "298 K": 16.6, "600 K": 21.5, "1000 K": 23.5}, "isochoric_specific_heat_at_298_K_J_per_g_K": 0.595, "mean_on_site_force_constant_N_per_m": {"Sr": 64, "Mn": 126, "S": 1246, "O": 360}, "rms_displacement_along_one_axis_at_298_K_Å": {"Sr": 0.107, "Mn": 0.093, "S": 0.081, "O": 0.108}, "rms_displacement_along_one_axis_at_0_K_Å": {"Sr": 0.046, "Mn": 0.046, "S": 0.042, "O": 0.062}, "rms_displacement_by_axis_at_298_K_Å": {"Sr": {"c": 0.112, "perpendicular to c": 0.104}, "Mn": {"c": 0.096, "perpendicular to c": 0.092}, "S": {"c": 0.087, "perpendicular to c": 0.078}, "O": {"c": 0.115, "perpendicular to c": 0.104}}}, "structure": {"cell": {"a": 4.851, "c": 21.482}, "sites": [["Sr", "3a", 0, 0, 0], ["Mn", "3b", 0, 0, 0.5], ["S", "6c", 0, 0, 0.2498], ["O", "6c", 0, 0, 0.3188], ["O", "18f", 0.0045, 0.2923, 0.7716]], "relaxed_in": "r²SCAN+U (U = 1.7 eV on Mn)", "starting_structure": "a calculated one from the Alexandria database"}, "ground_state": {"method": "r²SCAN+U", "program": "dft", "energy_above_hull_meV_per_atom": 23, "magnetic_order": "ferromagnetic", "kind_of_order_is_decided_in_this_method": false}, "notes_on_the_results": {"notes": ["The zone's boundary is listed only where a wave doubles the cell. The softest mode there has 45% of its kinetic energy on Sr, 26% on O, 18% on Mn and 11% on S. Sr moves furthest.", "The forces are those of its calculated ferromagnetic order at 0 K.", "The remaining notes are on the crystal's structure and ground state.", "The magnetic order is undecided, since the lowest states are too close to rank with confidence.", "The gap depends on the order: in r²SCAN+U and on the same k-points, another state, with opposed spins and no net moment, has a gap that is 0.19 eV wider."]}, "run_times": {"this_property": ["r²SCAN+U single point (12 atoms, 128 k-points, spin-polarised): 14 s on 4 vCPUs (AMD EPYC).", "r²SCAN+U single point, 59 runs (spin-polarised): from 8 s (12 atoms, 128 k-points) to 37 s (24 atoms, 64 k-points) on 16 vCPUs, summing to 20 min.", "PBEsol+U single point, 2 runs (12 atoms, spin-polarised): 8 s (81 k-points) and 17 s (256 k-points) on 4 vCPUs (AMD EPYC).", "PBEsol+U relaxation (12 atoms, 81 k-points, spin-polarised, 6 steps): 18 s on 4 vCPUs (AMD EPYC).", "PBEsol+U single point with band energies (12 atoms, 256 k-points, bands at 68 k-points, spin-polarised): 10 s on 16 vCPUs (AMD EPYC).", "PBEsol+U single point with band energies (12 atoms, 256 k-points, bands at 22 k-points, spin-polarised): 21 s on 4 vCPUs (AMD EPYC).", "PBEsol+U DFPT permittivity and Born charges with their ground state (12 atoms, 81 k-points, further k-points of its own for the field's response, spin-polarised): 19 s on 16 vCPUs (AMD EPYC).", "phonopy, phonon spectrum and thermal properties from given force constants (12 atoms): 6 s on 4 vCPUs (AMD EPYC).", "phonopy, phonon density of states from given force constants (12 atoms): 4 s on 4 vCPUs (AMD EPYC).", "phonopy, phonon dispersion from given force constants (12 atoms): 2 s on 4 vCPUs (AMD EPYC).", "Together these used 5.5 vCPU-hours."]}}